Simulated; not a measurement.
{"series": "The residual resistivity of metals with Cl on sites of the host, about 6 for each 100 of all the crystal's sites", "what_changes": "the host", "about": "These values are gathered from the members' own records, and the series may have further members that aren't given here. A pair of members is compared in the methods that have both. The methods disagree on it if two put it in opposite orders, each by more than any stated margin, and it's otherwise too close to tell if one is within that margin. Signs are counted likewise. A percentage is null where the mean size is within the margin. Agreement between methods doesn't show that they're right.", "quantities": [{"quantity": "the residual resistivity, in µΩ·cm", "methods_and_checks": ["The Kubo–Greenwood formula on plane-wave DFT in VASP, with our own extrapolation from an added scattering rate η to none, in three random supercells of about 200 sites, with their atoms at rest after relaxations by a learned potential and then PBEsol. The cells' scatter leaves a value unsure by several per cent or more, in all the methods alike, so close members' order is unsure. We didn't calculate whether a crystal would hold so much disorder. We compared about 680 of our results with about 3 defects for each 100 sites, in PBEsol, with the dilute limit by another method and program, which they needn't match exactly. In hosts with ample carriers, about 530 defects with no spin gave a median of 0.99 times that limit, with four fifths between 0.78 and 1.22 times, and all between 0.3 and 2.5. Another 70 weak scatterers, whose limit is under 5 µΩ·cm, gave 0.8 to 2.3 times, and 34 that were run with spin 0.2 to 1.9. In semimetals and other hosts with few carriers, 46 gave 0.1 to 3.3 times. That leaves out the cases that we call unresolved and ten whose guests lay in another place, and no larger amount was compared. The functionals share these errors, so their spread is no bound on them. This method narrowly passed its lab check on crystals. r²SCAN (or PBEsol, for three with moments) was off by a factor of 1.32 on average, where our limit for passing is 1.35, against the measured residual resistivities of 21 crystals with 2 to 26% of vacancies or solutes. It gave 0.6 to 1.3 times the measured value, but 3.5 times for one nitride whose perfect crystal is unstable. It put in the right order all ten pairs that differ only in amount, and whose measured values differ by over 20%. None had interstitials or exchanged atoms, and none was of NiAl, TiN, Ru, Mo, Rh or Ir."], "members": [{"member": "Cu (fcc), with 5.8 for each 100 of all its sites", "r²SCAN": 51.9, "PBEsol": 51.2, "LDA": 50.7}, {"member": "Mo (bcc), with 6.0 for each 100 of all its sites", "r²SCAN": 52.8, "PBEsol": 50.7, "LDA": 49.9}, {"member": "W (bcc), with 6.0 for each 100 of all its sites", "note": "Spin–orbit coupling, which these values lack, raised the resistivity of a lone defect of their sort by 37% in our other runs. In the relaxation up to 6 of a cell's atoms on sites moved by over 0.6 Å, so many of its defects may have changed their form, and the name says only how they began.", "r²SCAN": 72.7, "PBEsol": 66.0, "LDA": 63.9}], "agreement": {"margin": 2.0, "all methods": {"on_each_member's_sign": {"agree": 3, "disagree": 0}, "on_each_pair's_order": {"agree": 2, "disagree": 0, "too_close_to_tell": 1}}, "PBEsol against r²SCAN": {"on_each_member's_sign": {"agree": 3, "disagree": 0}, "on_each_pair's_order": {"agree": 2, "disagree": 0, "too_close_to_tell": 1}, "mean_difference": -3.17, "mean_absolute_difference_as_percent_of_the_mean_size": 5.4, "mean_absolute_difference_in_changes_between_members_as_percent_of_their_mean_size": 28.8}, "LDA against r²SCAN": {"on_each_member's_sign": {"agree": 3, "disagree": 0}, "on_each_pair's_order": {"agree": 2, "disagree": 0, "too_close_to_tell": 1}, "mean_difference": -4.3, "mean_absolute_difference_as_percent_of_the_mean_size": 7.3, "mean_absolute_difference_in_changes_between_members_as_percent_of_their_mean_size": 36.5}}}]}